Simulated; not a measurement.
{"formula": "V3Si", "space_group": "Pm-3n", "property": "relaxed structure and ground state", "method": {"name": "PBE0", "program": "dft", "in_general": "The crystal is relaxed with density functional theory in a plane-wave PAW code, using PBE0, a hybrid functional with a quarter of exact exchange, with spin. DFT starts from a learned potential's guess (PET-MAD or PET-OMat) where that lies near the starting structure, and from the starting structure too where the guess goes far. A few collinear magnetic orders are tried wherever a moment survives, and the relaxation keeps the starting symmetry unless such an order lowers it. All this is at 0 K, for perfectly ordered crystals, without zero-point energy, spin–orbit coupling, a Hubbard U or long-range dispersion forces. Here r²SCAN relaxes each crystal first and searches its magnetic orders. PBE0 then relaxes it again on a coarser k-mesh, and its energy is corrected to the usual mesh by the change that r²SCAN shows between the two. In HSE06, where we tested it, that leaves an error of about 2 meV per atom in an insulator, and up to 20 in a metal. Where both functionals give a crystal no moments and a gap of over 0.15 eV, and r²SCAN shows that the coarser mesh displaces its structure, that is corrected in the same way."}, "notes": ["PBE0 began from r²SCAN's result, and ran on a coarser k-mesh. Its energy is corrected to the usual mesh by the change that r²SCAN shows between the two, which in a metal leaves it uncertain by 5 to 20 meV per atom."], "values": {"volume_Å3_per_atom": 12.65, "density_g_per_cm3": 5.94, "formation_energy_eV_per_atom": -0.546, "band_gap_eV": 0.0, "magnetic_order": "none"}, "structure": {"cell": {"a": 4.661}, "sites": [["V", "6c", 0.25, 0, 0.5], ["Si", "2a", 0, 0, 0]], "relaxed_in": "PBE0", "starting_structure": "a measured one from the Crystallography Open Database", "before_relaxation": {"space_group": "Pm-3n", "cell": {"a": 4.732}, "sites": [["V", "6c", 0.25, 0, 0.5], ["Si", "2a", 0, 0, 0]]}}, "measured": ["Measured at an unlisted temperature: a = 4.732 Å (Kitchingman et al., Journal of Applied Crystallography 12, 473, 1979; COD 2300555). The relaxed volume is 4.4% smaller."], "notes_on_the_results": {"notes": ["Relaxed V₃Si: space group Pm-3n, 8 atoms in the primitive cell, 12.65 Å³ per atom, 5.94 g/cm³", "Neighbours: V has 10 V (2 at 2.33 and 8 at 2.85 Å) and 4 Si at 2.61 Å. Si has 12 V at 2.61 Å [icosahedron].", "Formation energy: −0.546 eV per atom, from bcc V (space group Im-3m, ferromagnetic in the lowest state that our search found in PBE0, unlike the real metal) and Si (space group Fd-3m).", "Magnetism: no moments. r²SCAN gives moments, which didn't survive in PBE0. Weak ones can be lost as a run starts, so that isn't certain.", "r²SCAN had relaxed the crystal to 12.79 Å³ per atom.", "Band gap (PBE0): none, so it is a metal."]}, "run_times": {"this_calculation": ["r²SCAN single point, 15 runs (8 atoms): from 2 s (108 k-points) to 1.9 min (500 k-points, spin-polarised, light settings) on 4 vCPUs (AMD EPYC), summing to 6.2 min.", "r²SCAN single point, 3 runs (16 atoms, spin-polarised, light settings): from 24 s (6×6×6 k-mesh) to 69 s (250 k-points) on 16 vCPUs (AMD EPYC), summing to 2.1 min.", "r²SCAN relaxation (8 atoms, 500 k-points, spin-polarised, 3 steps): 7 s on 16 vCPUs (AMD EPYC).", "PBE0 single point, 3 runs (8 atoms, 108 k-points): from 19 s to 83 s (spin-polarised) on 16 vCPUs (AMD EPYC), summing to 2.7 min.", "PBE0 relaxation, 3 runs (8 atoms, 108 k-points, 4 steps): from 39 s to 5.6 min (spin-polarised) on 16 vCPUs, summing to 8.0 min.", "Together these used 3.8 vCPU-hours."]}}